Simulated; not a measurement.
{"formula": "NiNb3Se6", "space_group": "P6_322", "property": "magnetic moments under pressure", "method": {"name": "r²SCAN, from cells of slightly less and more volume with the shape and atoms relaxed, at 0 K", "program": "dft", "known_error": "In our tests of r²SCAN on three strongly magnetic metals, the net moment's fall with pressure was within 12% of the measured one in two of them, but three times too small in YFe₂, and in 29 crystals whose d ln m/d ln V was 1 or more, another meta-GGA found no magnetic order in half, and typically differed by a factor of two in the rest."}, "notes": ["The remaining notes are on the crystal's structure and ground state.", "Without a U, r²SCAN can turn an insulating sulfide or selenide with moments into a metal, as r²SCAN did GaV₄S₈ in our tests, though most such metals had no gap in HSE06 either.", "r²SCAN can give a metal moments that are too large, or that the real one lacks, and can choose the wrong order."], "values": {"log_moment_slope_with_log_volume": 0.51, "hydrostatic_bulk_modulus_GPa": 73.1}, "structure": {"cell": {"a": 6.048, "c": 12.575}, "sites": [["Ni", "2c", "1/3", "2/3", 0.25], ["Nb", "2a", 0, 0, 0], ["Nb", "4f", "1/3", "2/3", 0.5007], ["Se", "12i", 0.0023, 0.3332, 0.8682]], "relaxed_in": "r²SCAN", "starting_structure": "a calculated one from the Materials Project"}, "ground_state": {"method": "r²SCAN", "program": "dft", "energy_above_hull_meV_per_atom": 6, "magnetic_order": "antiferromagnetic"}, "notes_on_the_results": {"notes": ["With 2% less and more volume (steps of 0.02 in ln V), and the shape and atoms relaxed, in the same magnetic order, the pressure changes by +1.54 and −1.38 GPa, which is a bulk modulus of 73.1 GPa. Each 1% of volume changes a by 0.25% and c by 0.51%.", "The integral of the spin density's size, which is 0.18 μB per atom, changes by −1.12% when squeezed and by +0.93% when stretched, so d ln m/d ln V is 0.51."]}, "run_times": {"this_property": ["r²SCAN relaxation in a fixed cell, 5 runs (20 atoms, 256 k-points, spin-polarised): from 90 s (1 step) to 3.2 min (3 steps) on 16 vCPUs (AMD EPYC), summing to 12 min."]}}